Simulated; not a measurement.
{"formula": "Ni2ZnGa2", "space_group": "P4/mbm", "property": "Bader charges", "method": {"name": "r²SCAN, with Bader's analysis of the density", "program": "our DFT code", "known_error": "In our tests on over 100 crystals, our DFT code's and VASP's mean charges of an element differed by 0.01 e in the median, and by about 0.3 e at most, in perchlorates, where our DFT code's match a calculation with all the electrons."}, "notes": ["A Bader charge is not an oxidation state: in a salt it's usually smaller, and in an alloy it also counts how the atoms share the space.", "Our own script averages the atoms' charges, and gives any maximum of the density on a bond between two like atoms of a non-metal or metalloid to those atoms.", "Electrons between the atoms, as in an electride, count as an atom's unless the density has a maximum there."], "caution": "The crystal's structure or ground state is in some doubt; see the notes after the results.", "values": {"mean_charges_e": {"Ni": -0.43, "Zn": 0.26, "Ga": 0.3}, "mean_basin_volumes_Å3": {"Ni": 12.7, "Zn": 13.3, "Ga": 12.9}}, "structure": {"cell": {"a": 6.583, "c": 2.977}, "sites": [["Ni", "4g", 0.146, 0.646, 0], ["Zn", "2a", 0, 0, 0], ["Ga", "4h", 0.348, 0.848, 0.5]], "relaxed_in": "r²SCAN", "starting_structure": "a calculated one from the Alexandria database"}, "ground_state": {"method": "r²SCAN", "program": "our DFT code", "energy_above_hull_meV_per_atom": 100, "magnetic_order": "none"}, "notes_on_the_results": {"notes": ["The remaining notes are on the crystal's structure and ground state.", "Another structure of this formula, one from Alexandria in space group P-3m1, lies 71 meV per atom below the crystal."]}, "run_times": {"this_property": ["Our DFT code, r²SCAN single point with Bader charges (10 atoms, 704 k-points): 58 s on 4 vCPUs (Intel Xeon)."]}}